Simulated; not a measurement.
{"formula": "Ti2CrNi9", "space_group": "P4/mmm", "property": "plasma frequency and Fermi velocity", "method": {"name": "r²SCAN", "program": "The DFT code and BoltzTraP2 26.3.1", "known_error": "In our tests on 28 metals, its plasma frequencies missed the measured ones by 13% in the median and were mostly too high, most of all in the magnets Fe and FeSn, at 1.7 and 2.6 times the measured."}, "notes": ["BoltzTraP2 interpolated the bands from 945 irreducible k-points. The sums over the Fermi surface are at 300 K, without spin–orbit coupling. The plasma frequency is Drude's, unscreened. All electrons are taken to have one mean free path λ, which isn't calculated. Correlations that make electrons heavier are left out.", "These are the figures of the magnetic order that is given, and can change much with that order.", "The remaining notes are on the crystal's structure and ground state.", "r²SCAN puts the magnetic metals Cr, Fe and Co too low in energy beside many of their compounds, so one that has been made can seem unstable, most of all where that element is among its competing phases.", "r²SCAN can give a metal moments that are too large, or that the real one lacks, and can choose the wrong order."], "values": {"plasma_frequency_eV": 2.52, "rms_fermi_velocity_1e5_m_per_s": 1.81, "resistivity_times_mean_free_path_1e-16_ohm_m2": 23.0, "lowest_plasma_frequency_eV": 2.06, "highest_plasma_frequency_eV": 2.72, "resistivity_times_mean_free_path_along_best_axis_1e-16_ohm_m2": 18.5, "resistivity_times_mean_free_path_along_worst_axis_1e-16_ohm_m2": 44.7, "spin_polarisation_of_current_percent": -11}, "structure": {"cell": {"a": 3.558, "c": 10.682}, "sites": [["Ti", "2g", 0, 0, 0.3313], ["Cr", "1a", 0, 0, 0], ["Ni", "1c", 0.5, 0.5, 0], ["Ni", "2e", 0, 0.5, 0.5], ["Ni", "2h", 0.5, 0.5, 0.333], ["Ni", "4i", 0, 0.5, 0.1654]], "relaxed_in": "r²SCAN", "starting_structure": "a calculated one from the Alexandria database"}, "ground_state": {"method": "r²SCAN", "program": "dft", "energy_above_hull_meV_per_atom": 28, "magnetic_order": "ferromagnetic"}, "notes_on_the_results": {"notes": ["The plasma frequency is 2.72 eV in the ab plane and 2.06 along c, with a root mean square of 2.52.", "The resistivity times λ is 18.5 × 10⁻¹⁶ Ω m² in the ab plane and 44.7 along c, with a harmonic mean of 23.0.", "The mean plasma frequency is 1.68 eV for the majority spin and 1.88 eV for the minority spin, which add in squares. In these sums the two spins have 0.80 and 0.03 states per eV and atom, with root-mean-square velocities of 1.23 and 7.46 × 10⁵ m/s. With one relaxation time, the current's spin polarisation is 11%, in favour of the minority spin."]}, "run_times": {"this_property": ["r²SCAN single point with band energies, 9 runs (12 atoms, 784 k-points, spin-polarised): from 19 s (bands at 60 k-points) to 46 s (bands at 320 k-points) on 16 vCPUs (AMD EPYC), summing to 5.3 min.", "BoltzTraP2, band interpolation and Boltzmann transport, 4 runs (12 atoms, 22 bands): from 11 s (60 irreducible k-points) to 18 s (945 irreducible k-points) on 4 vCPUs (AMD EPYC), summing to 56 s.", "Together these used 88 vCPU-minutes."]}}